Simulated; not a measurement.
{"formula": "CaMo2O2(PO4)2", "space_group": "C2/c", "property": "band gap and magnetic moments under pressure", "method": {"name": "r²SCAN+U (U = 2.7 eV on Mo), from cells of slightly less and more volume with the shape and atoms relaxed, at 0 K", "program": "dft", "known_error": "In our tests of r²SCAN on nine mostly stiff crystals without moments, the gap's dE/d ln V was on average 1.0 eV from the measured one and its dE/dP 7 meV per GPa, though a soft crystal's error per GPa can be many times that, and those tests say nothing of a magnet's slopes."}, "notes": ["The remaining notes are on the crystal's structure and ground state.", "The gap in r²SCAN+U may be too narrow, but a U on Mo or W can also open a gap in a crystal that is really a metal.", "r²SCAN+U can choose the wrong magnetic order, or give one to a crystal that really has none.", "With a U, an order of the d orbitals can distort a crystal far more than it really does."], "structure": {"cell": {"a": 12.135, "b": 7.459, "c": 9.944, "beta": 126.9}, "sites": [["Ca", "4e", 0, 0.3727, 0.25], ["Mo", "4a", 0, 0, 0], ["Mo", "4c", 0.25, 0.25, 0], ["P", "8f", 0.2051, 0.3744, 0.6583], ["O", "8f", 0.0932, 0.128, 0.9176], ["O", "8f", 0.131, 0.2165, 0.537], ["O", "8f", 0.1376, 0.151, 0.23], ["O", "8f", 0.158, 0.3958, 0.7721], ["O", "8f", 0.1604, 0.4599, 0.0444]], "relaxed_in": "r²SCAN+U (U = 2.7 eV on Mo)", "starting_structure": "a calculated one from the Alexandria database"}, "values": {"gap_slope_with_pressure_meV_per_GPa": -33.9, "gap_slope_with_log_volume_eV": 4.16, "least_direct_gap_slope_with_log_volume_eV": 3.76, "log_moment_slope_with_log_volume": 0.16, "hydrostatic_bulk_modulus_GPa": 123}, "ground_state": {"method": "r²SCAN+U", "program": "dft", "energy_above_hull_meV_per_atom": 3, "band_gap_eV": 1.42, "magnetic_order": "antiferromagnetic", "kind_of_order_is_decided_in_this_method": false}, "notes_on_the_results": {"notes": ["With 2% less and more volume (steps of 0.02 in ln V), and the shape and atoms relaxed, in the same magnetic order, the pressure changes by +2.56 and −2.36 GPa, which is a bulk modulus of 123 GPa. Each 1% of volume changes a by 0.37%, b by 0.24% and c by 0.36%, and the angles too.", "The r²SCAN+U gap changes by −83 meV when squeezed and by +83 meV when stretched, so dE/d ln V is 4.16 eV and dE/dP is −33.9 meV per GPa.", "The least direct gap changes by −74 meV when squeezed and by +76 meV when stretched, so its dE/d ln V is 3.76 eV and its dE/dP is −30.6 meV per GPa.", "The integral of the spin density's size, which is 0.31 μB per atom, changes by −0.32% when squeezed and by +0.31% when stretched, so d ln m/d ln V is 0.16.", "The remaining notes are on the crystal's structure and ground state.", "The crystal's relaxation began in space group Fddd with 30 atoms in the primitive cell, and didn't keep that symmetry."]}, "run_times": {"this_property": ["r²SCAN+U relaxation in a fixed cell, 11 runs (60 atoms, 72 k-points, spin-polarised): from 2.5 min (2 steps) to 6.4 min (6 steps) on 16 vCPUs (AMD EPYC), summing to 50 min.", "r²SCAN+U single point, 3 runs (30 atoms, 120 k-points, spin-polarised): 39 to 47 s each on 16 vCPUs (AMD EPYC), summing to 2.1 min.", "r²SCAN+U single point with band energies, 3 runs (30 atoms, 120 k-points, bands at 54 k-points, spin-polarised): 49 to 64 s each on 16 vCPUs (AMD EPYC), summing to 2.7 min.", "Together these used 15 vCPU-hours."]}}